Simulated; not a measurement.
{"formula": "LuNiSn4", "space_group": "Cmmm", "property": "electric field gradients and quadrupole couplings", "method": {"name": "r²SCAN", "program": "our DFT code", "known_error": "In our tests on 74 crystals, 83 quadrupole couplings of various elements lay typically 10% from the measured ones, and within 25% four times in five, though small ones can be far off."}, "notes": ["The gradients are for atoms at rest. Vzz is the tensor's principal value of largest size. A coupling is the size of eQVzz/h, for the isotope's tabulated quadrupole moment Q (Stone, IAEA, INDC(NDS)-0833, 2021). A site's number counts its element's sites in the structure's order.", "Spin–orbit coupling is left out, which can move the gradients at and beside Lu and Sn. In our tests it moved some heavy elements' by next to nothing, and Bi's in Bi₂Se₃ by over half.", "The gradient at Ni is less sure than the known error says. In our repeats of gradients over 0.3 × 10²¹ V/m² that passed our other checks, our DFT code's and VASP's sizes differed by over a quarter at 17 of 48 sites of Ni and 12 of 44 of Ir, against 4% of all others.", "The remaining notes are on the crystal's structure and ground state.", "r²SCAN puts grey tin, the reference for Sn, about 0.1 eV per atom too far below white tin, the metal (against the real difference in Mehl et al., arXiv:2010.07168). So a metal's formation energy can be about 0.1 eV too high for each Sn atom, as our fit to measured intermetallics also finds, with a wide scatter. That changes its energy above the hull only where elemental Sn is a competing phase."], "caution": "Some of these results are doubtful; see the notes after them.", "values": {"sites": {"Lu": {"Vzz_1e21_V_per_m2": 1.53, "asymmetry": 0.56, "Vzz_axis": "along c", "isotope": "175Lu", "quadrupole_coupling_size_MHz": 129, "highest_NQR_line_MHz": 26.7}, "Ni": {"Vzz_1e21_V_per_m2": 0.72, "asymmetry": 0.07, "isotope": "61Ni", "quadrupole_coupling_size_MHz": 2.81, "highest_NQR_line_MHz": 1.41}, "Sn1": {"Vzz_1e21_V_per_m2": 12.0, "asymmetry": 0.64}, "Sn2": {"Vzz_1e21_V_per_m2": 12.7, "asymmetry": 0.71}, "Sn3": {"Vzz_1e21_V_per_m2": -3.34, "asymmetry": 0.54}, "Sn4": {"Vzz_1e21_V_per_m2": 17.2, "asymmetry": 0.89}, "Sn5": {"Vzz_1e21_V_per_m2": -4.34, "asymmetry": 0.05}}}, "structure": {"cell": {"a": 4.363, "b": 28.274, "c": 4.398}, "sites": [["Lu", "4i", 0, 0.3073, 0], ["Ni", "4j", 0, 0.0524, 0.5], ["Sn", "2a", 0, 0, 0], ["Sn", "2c", 0.5, 0, 0.5], ["Sn", "4i", 0, 0.1094, 0], ["Sn", "4j", 0, 0.2145, 0.5], ["Sn", "4j", 0, 0.3902, 0.5]], "relaxed_in": "r²SCAN", "starting_structure": "a calculated one from the Materials Project"}, "ground_state": {"method": "r²SCAN", "program": "our DFT code", "energy_above_hull_meV_per_atom": 68, "magnetic_order": "none"}, "notes_on_the_results": {"notes": ["At Ni, Sn1, Sn2, Sn3, Sn4 and Sn5, a coarser mesh of k-points may change the gradient by up to a quarter, or by 0.04 × 10²¹ V/m² where it is small.", "Where the asymmetry is near 1, Vzz's sign and axis say little."]}, "run_times": {"this_property": ["Our DFT code, r²SCAN single point with electric field gradients, 2 runs (12 atoms): 22 s (495 k-points) and 32 s (720 k-points) on 16 vCPUs (AMD EPYC)."]}}